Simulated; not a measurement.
{"reaction": "BMe2(NHEt) → BMe2 + NHEt", "what": "Loss of NHEt from (ethylamino)dimethylborane as a radical, in the gas", "ligands": {"Me": "methyl", "NHEt": "ethylamido"}, "about": "Each species is calculated as one uncharged molecule in vacuum, in its lowest form found, whatever its form in a real solid, liquid or vapour. Molecules are chosen to fill series, and some have never been made.", "series": ["Loss of NHEt from MMe2(NHEt) as a radical, in the gas", "Loss of X from BMe2X as a radical, in the gas"], "method": {"program": "The DFT code, in Gaussian basis sets, with all electrons and scalar relativity (X2C).", "structures": "Shapes, conformers and spins were searched with the learned potential OrbMol-v2. The lowest few of each spin were then relaxed in PBE0-D3(BJ), which also gave the harmonic vibrations. That used x2c-TZVPPall on C and H, and the energies' basis on other atoms.", "energies": "Single points on those structures, each with a search for lower electronic states, in x2c-TZVPPall (quadruple zeta from K on) with added diffuse functions, and with no counterpoise correction. Open shells are unrestricted, and so is a singlet where that lowers it. Each species has the spin that is lowest in ωB97M-V, which is the main method. ωB97M(2) is a double hybrid.", "CCSD(T)": "On restricted Hartree–Fock orbitals, in x2c-TZVPPall, plus MP2's change on going to x2c-QZVPPall with added diffuse functions. Hf to Hg instead have cc-pwCVTZ-PP and cc-pwCVQZ-PP, with core potentials. The valence is correlated, with any shells just under it, and the rest is frozen. It isn't extrapolated to a complete basis.", "thermal_terms": "An ideal gas at 1 bar, of rigid rotors with PBE0-D3(BJ)'s unscaled harmonic vibrations. The entropy of modes under about 100 cm⁻¹ is damped by Grimme's formula. Only one conformer counts, so entropies and free energies of floppy molecules are rough. All the methods share these terms, and the spin–orbit shift.", "charges_and_bond_orders": "Intrinsic charges and spin populations come from the DFT code's own form of intrinsic atomic orbitals, and bond orders are Wiberg–Mayer indices in similar orbitals.", "spin_orbit_coupling": "Only degenerate radicals' first-order lowering is counted, from their PBE0 orbitals, or for a free atom from the DFT code's built-in PBE atom."}, "check_against_measurements": "This reaction counts as unchecked, as the check had too few cases like it. On 36 measured main-group bond enthalpies (nearly all to H, halogens or alkyls, and none of them to Ga or In), ωB97M-V is off by a mean of 10 kJ/mol (3.1%), and passes the marks that were set beforehand.", "check_of_the_search": "Of 139 random reactions that were searched again, with 2.5 times the effort and other random starts, 0 of 263 species and 2 of 32 saddles came out over 4 kJ/mol lower. The largest fall in a barrier was 41 kJ/mol (13%). The reaction enthalpies moved by a mean of 0.1 kJ/mol (0.04%). That leaves out 1 whose repeat hadn't ended.", "products_less_reactants": {"enthalpy_at_298_K_kJ_per_mol": {"ωB97M-V": 548.5, "PBE0-D3(BJ)": 527.4, "r²SCAN-D4": 508.2, "ωB97M(2)": 551.7, "CCSD(T)": 546.1}, "agreement": "The 5 values agree on its sign. They span 43 kJ/mol, or 8% of ωB97M-V's.", "its_parts_kJ_per_mol": {"ωB97M-V electronic energy": 571.5, "spin–orbit shift": 0.0, "PBE0-D3(BJ) zero-point energy": -27.1, "heating to 298 K": 4.0}, "PBE0-D3(BJ)_entropy_at_298_K_J_per_mol_K": 186, "ωB97M-V_Gibbs_energy_at_1_bar_kJ_per_mol": {"298 K": 493, "500 K": 453, "700 K": 414}, "D3(BJ)_dispersion's_part_of_PBE0's_value_kJ_per_mol": 9.5}, "the_broken_bond_in_PBE0-D3(BJ)": {"ligand": "NHEt", "distances_Å": {"B–N": 1.399}, "bond_order": 1.37, "relaxed_force_constant_N_per_m": 631, "ligand's_intrinsic_charge_e": -0.02, "ligand's_Bader_charge_e": -0.72, "electronic_energy_to_part_the_unrelaxed_fragments_kJ_per_mol": 566, "their_relaxation_afterwards_kJ_per_mol": {"the rest": -8, "the ligand": -8}}, "ceilings_on_the_rate": {"method": "A rough ceiling, as no path was searched: the equilibrium constant, times the rate at which the two products would rejoin if every collision of hard spheres 5 Å across did so, and at most kT/h. A barrier to rejoining, a change of spin or the need to line up makes the real rate lower, perhaps by powers of ten. It's the forward rate alone, in the high-pressure limit, so a small molecule at a reactor's pressure can be far slower, and a surface far faster. The rates aren't checked against measurements, and an error of 10 kJ/mol changes one 8-fold at 300 °C. The methods share their entropies, whose error can be tenfold too, and isn't in the spread.", "200 °C": {"log10_of_the_rate_per_s": {"ωB97M-V": -40.7, "PBE0-D3(BJ)": -38.4, "r²SCAN-D4": -36.3, "ωB97M(2)": -41.1, "CCSD(T)": -40.5}, "spread_across_methods_in_powers_of_ten": 4.8, "in_ωB97M-V": {"set_by": "the products' parting", "ΔH_kJ_per_mol": 549, "log10_of_the_prefactor_of_exp(−ΔH/RT)_per_s": 19.9}}, "300 °C": {"log10_of_the_rate_per_s": {"ωB97M-V": -30.1, "PBE0-D3(BJ)": -28.2, "r²SCAN-D4": -26.5, "ωB97M(2)": -30.4, "CCSD(T)": -29.9}, "spread_across_methods_in_powers_of_ten": 4.0, "in_ωB97M-V": {"set_by": "the products' parting", "ΔH_kJ_per_mol": 548, "log10_of_the_prefactor_of_exp(−ΔH/RT)_per_s": 19.9}}, "400 °C": {"log10_of_the_rate_per_s": {"ωB97M-V": -22.7, "PBE0-D3(BJ)": -21.0, "r²SCAN-D4": -19.6, "ωB97M(2)": -22.9, "CCSD(T)": -22.5}, "spread_across_methods_in_powers_of_ten": 3.4, "in_ωB97M-V": {"set_by": "the products' parting", "ΔH_kJ_per_mol": 548, "log10_of_the_prefactor_of_exp(−ΔH/RT)_per_s": 19.9}}}, "species": [{"species": "BMe2(NHEt)", "name": "(ethylamino)dimethylborane", "formula": "C4H12BN", "spin": "singlet", "starts_relaxed": {"by the learned potential": 32, "by DFT, until clearly higher": 1}, "in_PBE0-D3(BJ)": {"bonds_to_the_centre": [{"ligand": "Me", "count": 2, "distances_Å": {"B–C": 1.577}, "bond_order": 1.0, "relaxed_force_constant_N_per_m": 362, "ligand's_intrinsic_charge_e": -0.16}, {"ligand": "NHEt", "count": 1, "distances_Å": {"B–N": 1.399}, "bond_order": 1.37, "relaxed_force_constant_N_per_m": 631, "ligand's_intrinsic_charge_e": -0.02}], "angles_degrees": {"C–B–C": [121], "C–B–N": [119, 121]}, "centre's_charge_e": {"intrinsic": 0.34, "Bader": 2.06}, "dipole_moment_D": 1.33, "highest_filled_level_eV": -7.32, "orbital_gap_eV": 7.1, "zero_point_energy_kJ_per_mol": 424.5, "entropy_at_298_K_J_per_mol_K": 381, "strongest_harmonic_infrared_bands_[cm⁻¹,km/mol]": [[1337, 95], [1360, 94], [1550, 197], [3029, 62], [3125, 99]], "atoms_Å": "B 0.000 0.000 0.000; C 0.530 -1.077 -1.023; H 1.402 -1.639 -0.677; H 0.794 -0.601 -1.973; H -0.258 -1.798 -1.265; C -1.292 0.853 -0.325; H -1.589 0.766 -1.371; H -1.173 1.916 -0.101; H -2.141 0.506 0.275; C 1.452 2.180 2.428; C 0.396 1.098 2.279; N 0.686 0.175 1.207; H 2.434 1.743 2.625; H 1.527 2.771 1.513; H 1.212 2.850 3.256; H 0.296 0.552 3.224; H -0.576 1.552 2.082; H 1.506 -0.387 1.372"}}, {"species": "BMe2", "name": "dimethylboron", "formula": "C2H6B", "spin": "doublet", "⟨S²⟩_in_ωB97M-V": 0.751, "starts_relaxed": {"by the learned potential": 16, "by DFT, until clearly higher": 1}, "in_PBE0-D3(BJ)": {"bonds_to_the_centre": [{"ligand": "Me", "count": 2, "distances_Å": {"B–C": 1.544}, "bond_order": 1.09, "relaxed_force_constant_N_per_m": 382, "ligand's_intrinsic_charge_e": -0.12}], "angles_degrees": {"C–B–C": [129]}, "centre's_charge_e": {"intrinsic": 0.25, "Bader": 1.37}, "centre's_intrinsic_spin_population": 0.91, "dipole_moment_D": 1.06, "highest_filled_level_eV": -4.94, "orbital_gap_eV": 4.09, "zero_point_energy_kJ_per_mol": 193.3, "entropy_at_298_K_J_per_mol_K": 291, "strongest_harmonic_infrared_bands_[cm⁻¹,km/mol]": [[1009, 20], [1174, 29], [1328, 125], [1450, 16], [3056, 39]], "atoms_Å": "B 0.000 0.000 0.000; C -0.591 -1.391 -0.316; H -1.678 -1.278 -0.183; H -0.285 -2.186 0.365; H -0.435 -1.714 -1.353; C 0.295 1.178 -0.953; H -0.325 1.179 -1.859; H 1.333 1.023 -1.287; H 0.269 2.165 -0.491"}}, {"species": "NHEt", "name": "ethylaminyl radical", "formula": "C2H6N", "smiles": "CC[NH]", "spin": "doublet", "⟨S²⟩_in_ωB97M-V": 0.754}], "run_times": ["search over shapes, conformers and spins, with the learned potential OrbMol-v2, 3 runs (9 to 18 atoms): 15 to 58 s each on 4 vCPUs (AMD EPYC, Intel Xeon).", "PBE0-D3(BJ) relaxations and vibrations, in the DFT code (18 atoms): 79 s on 8 vCPUs (AMD EPYC).", "single points in four functionals, with PBE0's charges and bond orders, in the DFT code (18 atoms): 61 s on 8 vCPUs (AMD EPYC).", "PBE0-D3(BJ) relaxations and vibrations, in the DFT code, 2 runs (9 atoms): 27 to 55 s each on 4 vCPUs (AMD EPYC).", "single points in four functionals, with PBE0's charges and bond orders, in the DFT code, 2 runs (9 atoms): 35 to 56 s each on 4 vCPUs (AMD EPYC).", "CCSD(T) in a triple-zeta basis, and MP2 in a quadruple-zeta one, in the DFT code (18 atoms): 114 s on 16 vCPUs (AMD EPYC).", "CCSD(T) in a triple-zeta basis, and MP2 in a quadruple-zeta one, in the DFT code, 2 runs (9 atoms): 32 to 43 s each on 8 vCPUs (AMD EPYC).", "PBE0-D3(BJ) single points of the two unrelaxed fragments, in the DFT code (9 atoms): 11 s on 4 vCPUs (AMD EPYC)."]}